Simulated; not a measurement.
{"series": "Binding of L, with a charge of −4, to give Sc(III) with 1 × L, at a net charge of −1", "what_changes": "the ligand L", "about": "These values are gathered from the members' own records, and the series may have further members that aren't given here. A pair of members is compared in the methods that have both. The methods disagree on it if two put it in opposite orders, each by more than any stated margin, and it's otherwise too close to tell if one is within that margin. Signs are counted likewise. A percentage is null where the mean size is within the margin. Agreement between methods doesn't show that they're right.", "quantities": [{"quantity": "log₁₀ K of binding, with 12 outer waters", "methods_and_checks": ["Single points in def2-TZVPD and SMD water, with any CCSD(T) in a local approximation (DLPNO) and near its basis limit, on B3LYP-D4's structures and vibrations of the lowest forms that a learned potential proposed, at 25 °C. Any CCSD(T) has ωB97M-V's outer waters. All methods share their arrangements, which scatter by about 6 kJ/mol a solute, so small differences between members may be chance. Against 553 binding constants that were measured, or follow from measured constants, ωB97M-V's values with 12 outer waters were 2.5 powers of ten off on average (50% of their mean size), with a mean error of +1.8. The other methods' average misses were: PBE0-D3(BJ) 3.3, r²SCAN-D4 2.9, CCSD(T) 2.5 (on 131). Between like-charged cases that differ only in the ion or the ligand, the 2741 changes were off by 67% of their measured mean size, and 92% of the 1754 of a power of ten or more had the right sign. Within one oxidation state, the 2708 changes were off by 67% of their measured mean size, and 92% of the 1736 of a power of ten or more had the right sign. The check of ωB97M-V, whose marks were 2 powers of ten, 50% and 85%, was missed."], "members": [{"member": "1-hydroxyethane-1,1-diphosphonate, as C₂H₄O₇P₂⁴⁻", "note": "[Sc(H₂O)₇]³⁺ + C₂H₄O₇P₂⁴⁻ ⇌ [Sc(C₂H₅O₇P₂)(OH)(H₂O)₃]⁻ + 3 H₂O.", "ωB97M-V": 22.3, "PBE0-D3(BJ)": 26.4, "r²SCAN-D4": 23.0}, {"member": "ethylenediaminetetraacetate, as C₁₀H₁₂N₂O₈⁴⁻", "note": "[Sc(H₂O)₇]³⁺ + C₁₀H₁₂N₂O₈⁴⁻ ⇌ [Sc(C₁₀H₁₂N₂O₈)(H₂O)]⁻ + 6 H₂O. Its record lists a doubt.", "ωB97M-V": 41.5, "PBE0-D3(BJ)": 45.2, "r²SCAN-D4": 43.4}], "agreement": {"margin": 0.5, "all methods": {"on_each_member's_sign": {"agree": 2, "disagree": 0}, "on_each_pair's_order": {"agree": 1, "disagree": 0}}, "PBE0-D3(BJ) against ωB97M-V": {"on_each_member's_sign": {"agree": 2, "disagree": 0}, "on_each_pair's_order": {"agree": 1, "disagree": 0}, "mean_difference": 3.9, "mean_absolute_difference_as_percent_of_the_mean_size": 12.2, "mean_absolute_difference_in_changes_between_members_as_percent_of_their_mean_size": 2.1}, "r²SCAN-D4 against ωB97M-V": {"on_each_member's_sign": {"agree": 2, "disagree": 0}, "on_each_pair's_order": {"agree": 1, "disagree": 0}, "mean_difference": 1.3, "mean_absolute_difference_as_percent_of_the_mean_size": 4.1, "mean_absolute_difference_in_changes_between_members_as_percent_of_their_mean_size": 6.2}}}, {"quantity": "log₁₀ K of binding, with no outer waters", "methods_and_checks": ["Single points in def2-TZVPD and SMD water, with any CCSD(T) in a local approximation (DLPNO) and near its basis limit, on B3LYP-D4's structures and vibrations of the lowest forms that a learned potential proposed, at 25 °C. Each species' form was chosen by ωB97M-V, allowing for outer waters, and so needn't be its lowest without them, or in another method. Against 553 binding constants that were measured, or follow from measured constants, ωB97M-V's values with no outer waters were 9.3 powers of ten off on average (185% of their mean size), with a mean error of +9.3. The other methods' average misses were: PBE0-D3(BJ) 10.0, r²SCAN-D4 10.1, LC-ωPBE-D3(BJ) 10.4, CCSD(T) 9.1 (on 188). Between like-charged cases that differ only in the ion or the ligand, the 2741 changes were off by 121% of their measured mean size, and 93% of the 1754 of a power of ten or more had the right sign. Within one oxidation state, the 2708 changes were off by 120% of their measured mean size, and 93% of the 1736 of a power of ten or more had the right sign. The check of ωB97M-V, whose marks were 2 powers of ten, 50% and 85%, was missed."], "members": [{"member": "1-hydroxyethane-1,1-diphosphonate, as C₂H₄O₇P₂⁴⁻", "note": "[Sc(H₂O)₇]³⁺ + C₂H₄O₇P₂⁴⁻ ⇌ [Sc(C₂H₅O₇P₂)(OH)(H₂O)₃]⁻ + 3 H₂O.", "ωB97M-V": 46.9, "PBE0-D3(BJ)": 50.3, "r²SCAN-D4": 48.4, "LC-ωPBE-D3(BJ)": 49.5}, {"member": "ethylenediaminetetraacetate, as C₁₀H₁₂N₂O₈⁴⁻", "note": "[Sc(H₂O)₇]³⁺ + C₁₀H₁₂N₂O₈⁴⁻ ⇌ [Sc(C₁₀H₁₂N₂O₈)(H₂O)]⁻ + 6 H₂O. Its record lists a doubt.", "ωB97M-V": 62.6, "PBE0-D3(BJ)": 64.1, "r²SCAN-D4": 62.3, "LC-ωPBE-D3(BJ)": 66.5}], "agreement": {"margin": 0.5, "all methods": {"on_each_member's_sign": {"agree": 2, "disagree": 0}, "on_each_pair's_order": {"agree": 1, "disagree": 0}}, "PBE0-D3(BJ) against ωB97M-V": {"on_each_member's_sign": {"agree": 2, "disagree": 0}, "on_each_pair's_order": {"agree": 1, "disagree": 0}, "mean_difference": 2.45, "mean_absolute_difference_as_percent_of_the_mean_size": 4.5, "mean_absolute_difference_in_changes_between_members_as_percent_of_their_mean_size": 12.1}, "r²SCAN-D4 against ωB97M-V": {"on_each_member's_sign": {"agree": 2, "disagree": 0}, "on_each_pair's_order": {"agree": 1, "disagree": 0}, "mean_difference": 0.6, "mean_absolute_difference_as_percent_of_the_mean_size": 1.6, "mean_absolute_difference_in_changes_between_members_as_percent_of_their_mean_size": 11.5}, "LC-ωPBE-D3(BJ) against ωB97M-V": {"on_each_member's_sign": {"agree": 2, "disagree": 0}, "on_each_pair's_order": {"agree": 1, "disagree": 0}, "mean_difference": 3.25, "mean_absolute_difference_as_percent_of_the_mean_size": 5.9, "mean_absolute_difference_in_changes_between_members_as_percent_of_their_mean_size": 8.3}}}, {"quantity": "the product's shortest bond from the centre to that ligand, in Å", "methods_and_checks": ["B3LYP-D4 in C-PCM water, with no outer waters. Each species' form was chosen by ωB97M-V, allowing for outer waters, and so needn't be its lowest without them, or in another method."], "members": [{"member": "1-hydroxyethane-1,1-diphosphonate, as C₂H₄O₇P₂⁴⁻", "note": "In [Sc(C₂H₅O₇P₂)(OH)(H₂O)₃]⁻.", "B3LYP-D4": 2.039}, {"member": "ethylenediaminetetraacetate, as C₁₀H₁₂N₂O₈⁴⁻", "note": "In [Sc(C₁₀H₁₂N₂O₈)(H₂O)]⁻.", "B3LYP-D4": 2.083}]}]}